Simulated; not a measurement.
{"formula": "RbMgScCl6", "space_group": "P-31c", "property": "orbital make-up of the electronic states", "method": {"name": "r²SCAN+rVV10, with Löwdin's projections of the states", "program": "our DFT code", "known_error": "In our tests on 61 crystals, our DFT code and VASP agreed within 0.05 eV on a centre and 1 point on a share nine times in ten, but another choice of orbitals often changes a share by 10 to 60% of itself, and typically moves a centre by 0.1 eV, or by 0.3 for an early metal's d and 0.7 for a metal's p."}, "notes": ["Our DFT code projects the states on free atoms' orbitals, made orthogonal by Löwdin's method, and our own script averages over energy, so counts and shares are approximate.", "A shell's centre is the mean energy of the middle 80% of its filled states, over all its element's atoms, and its marks are the means around their 10% and 90% points. Its count includes its share of the bonds, so a formally empty shell has one too.", "Energies are from the valence-band top, and states are counted down to −17 eV. A shell may have gaps between its marks, so its centre is a mean and needn't be a level. Weight in a distant band can pull a mark far out, and the centre too.", "The shares of the highest filled and the lowest empty state are means over any states that are degenerate with them. Those within 0.3 eV can differ, since a flatter band nearby can outweigh that state.", "The rest of the states lies in shells that aren't named, such as most elements' outer s, or in no orbital, as between the atoms. Most metals' empty p shells aren't projected on, so their neighbours' counts and shares take in part of that weight.", "The d shell of Sc is wide enough to take in part of the neighbours' states, so its weight in the filled states can be too high.", "These states are calculated without spin–orbit coupling, which would split Rb 4p.", "The remaining notes are on the crystal's structure and ground state.", "The gap of a halide in r²SCAN+rVV10 is typically 25 to 35% too narrow, by our tests."], "values": {"filled_shells": {"Rb 4p": {"electrons_per_atom": 6.0, "centre_eV": -8.08, "lower_mark_eV": -8.1, "upper_mark_eV": -8.0}, "Sc 3d": {"electrons_per_atom": 1.5, "centre_eV": null, "lower_mark_eV": null, "upper_mark_eV": -0.8}, "Cl 3p": {"electrons_per_atom": 5.6, "centre_eV": -1.12, "lower_mark_eV": -2.4, "upper_mark_eV": -0.2}}, "shares_within_0.3_eV_of_the_valence_band_top_percent": {"Cl 3p": 99, "Sc 3d": 1, "the rest": 1}, "shares_within_0.3_eV_of_the_conduction_band_bottom_percent": {"Sc 3d": 87, "Cl 3p": 9, "the rest": 4}, "shares_of_the_highest_filled_state_percent": {"Cl 3p": 99}, "shares_of_the_lowest_empty_state_percent": {"Sc 3d": 87, "Cl 3p": 5, "the rest": 8}}, "structure": {"cell": {"a": 6.474, "c": 14.372}, "sites": [["Rb", "2b", 0, 0, 0], ["Mg", "2c", "1/3", "2/3", 0.25], ["Sc", "2d", "2/3", "1/3", 0.25], ["Cl", "12i", 0.0008, 0.3717, 0.6507]], "relaxed_in": "r²SCAN+rVV10", "starting_structure": "a calculated one from the Alexandria database"}, "ground_state": {"method": "r²SCAN+rVV10", "program": "our DFT code", "energy_above_hull_meV_per_atom": 15, "magnetic_order": "none"}, "notes_on_the_results": {"notes": ["Part of Sc 3d lies far down, among the s bands, which pull its lower mark down to −10.6 eV, and can pull its centre too, which comes out at −2.26 eV, so neither is given as a value.", "The highest energy at which Rb 4p holds most of the states is −8.02 eV, and the next band begins 5.00 eV above that."]}, "run_times": {"this_property": ["Our DFT code, r²SCAN+rVV10 single point with density of states (18 atoms, 75 k-points, 400-point k-mesh for the density of states): 41 s on 16 vCPUs (Intel Xeon)."]}}